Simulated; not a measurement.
{"formula": "Ag2SO3", "space_group": "P2_1/c", "property": "point defect", "of": {"defect": "Li on Ag's site", "site": ["Ag", "4e", 0.069, 0.0217, 0.2027]}, "method": {"name": "r²SCAN supercell at one k-point, searched from several starting structures in PBEsol, corrected for its size, and set against HSE06's band edges", "program": "VASP 6.6.1, with our DFT code for the band edges and the permittivity, and pydefect 0.10.1 for the correction"}, "notes": ["An electron that might trap itself beside it wasn't sought. This Li has its usual valence at a charge of 0, so at −2 the last electrons may be trapped on the host's atoms beside it. Only the nearest neighbours are listed, so longer bonds may be left out.", "The remaining notes are on the crystal's structure and ground state.", "r²SCAN puts Cu's and Ag's filled d levels too high, so such a compound's gap is typically 0.8 to 1.5 eV too narrow, and can close."], "caution": "Some of these results are doubtful; see the notes after them.", "values": {"stable_charges": null, "transition_levels": null, "formation_energy_with_fermi_level_at_valence_band_top_eV": null, "formation_energy_with_fermi_level_in_mid_gap_eV": null}, "structure": {"cell": {"a": 4.603, "b": 8.01, "c": 10.276, "beta": 111.88}, "sites": [["Ag", "4e", 0.069, 0.0217, 0.2027], ["Ag", "4e", 0.3652, 0.1129, 0.5641], ["S", "4e", 0.313, 0.7076, 0.6201], ["O", "4e", 0.1644, 0.6238, 0.1281], ["O", "4e", 0.3086, 0.6944, 0.4721], ["O", "4e", 0.3462, 0.2196, 0.784]], "relaxed_in": "r²SCAN", "starting_structure": "a measured one from the Crystallography Open Database"}, "ground_state": {"method": "r²SCAN", "program": "our DFT code", "energy_above_hull_meV_per_atom": 97, "magnetic_order": "none"}, "notes_on_the_results": {"notes": ["Charges from +2 to −2 were calculated, in a supercell of 96 atoms whose images lie 12.2 Å apart. There, at one mean-value k-point, away from Γ, VASP relaxed 17 defect structures with PBEsol, and then, with r²SCAN, the best at each charge that the defect held. A relaxation stops, often at its first step in the second functional, once it is predicted to gain under 4 meV more in the first or 8 meV in the second, and that gain is counted. One that runs out of steps may have up to 50 meV left. The size correction (after Kumagai and Oba) uses a static permittivity of 8.4 to 11.1 by axis. Of two sites it is on the one that is lowest at a charge of 0, by 0.12 eV in PBEsol. Its other charges were started only there, and on another site its levels may differ.", "The band edges are HSE06's, by our DFT code, 3.5 eV apart. Aligned by the mean electrostatic potential, HSE06's valence-band top lies 0.67 eV below r²SCAN's, and its conduction-band bottom 0.31 eV above r²SCAN's, whose gap is 2.54 eV with the supercell's settings. Unless it is said below, a deep level stays put while those edges move, so its depth changes by that edge's shift.", "The defect's levels aren't settled, since at a charge of −2 the whole cell rearranged. Started from the same rearrangement, the perfect supercell gains nothing that matters in PBEsol, so the rearrangement is the defect's own, and reaches too far for this cell.", "The study goes on without counting those runs of the defect, so none of the numbers below is settled. As the Fermi level rises through the gap, the defect's charge goes from +1 to 0, then −2. (+1/0) lies 0.31 eV above the valence-band top and 3.20 eV below the conduction-band bottom: its hole traps itself on a single Ag (one with 3 O neighbours). That comes from the closed shell's own orbital, counted from the band edge, which avoids the self-interaction that spreads such a carrier. This level moves with that edge, so HSE06's shift is no part of its depth. In our tests a carrier that spreads this far over its neighbours came out 0.2 to 0.3 eV too deep in a cell of the usual size. This study doesn't try the perfect crystal, which may trap a hole as deeply by itself. (0/−2) lies 2.86 eV above the valence-band top and 0.65 eV below the conduction-band bottom. It takes more than one electron at once (negative U), and there the charge −1 lies 0.20 eV higher.", "At a charge of 0, it has 4 O at 1.94 to 2.96 Å, where Ag had 4 O at 2.41 to 2.76 Å and 1 S at 2.46 Å (of which 1 S is now 3.18 Å away), and lies 0.8 Å off the site. At a charge of −2, it has 4 O at 1.97 to 2.02 Å, where Ag had 4 O at 2.41 to 2.76 Å and 1 S at 2.46 Å (of which 1 S is now 3.34 Å away), and lies 0.9 Å off the site, and 2 O atoms have moved 1.0 Å towards the defect's site. At a charge of +1 the defect has the trapped hole. 50% of its orbital is on one Ag, with 8% on one S nearby. The Ag's 3 bonds to O, of 2.42 to 2.48 Å, change by between −0.21 and +0.09 Å. The Ag moves 0.31 Å relative to those neighbours.", "Formation energy, not settled: 0.75 eV with the Fermi level in mid-gap (0.44 eV at the valence-band top and −0.55 eV at the conduction-band bottom), under the conditions of growth that favour the defect most, with chemical potentials, counted from the elements at 0 K, of −4.00 eV for Li and −0.22 eV for Ag, in equilibrium with solid Ag₂S₂O₇ from the Materials Project and solid Li₂S₂O₇ from the Materials Project. Where the energy is below zero, the defect would form until it had moved the Fermi level. These energies put the crystal 97 meV per atom above its competing phases of other formulas, so it is taken as level with them, which narrows the chemical potentials' range or fixes them.", "At a charge of −2 the defect can capture a hole from the valence-band top, which frees 2.66 eV. Its luminescence isn't settled, since its levels aren't, so these numbers are only for information. The atoms then move, by 20.3 amu^½ Å in mass-weighted distance, and give 0.61 eV to phonons, so the emission peaks at 2.05 eV. Of that relaxation, 0.14 eV is the correction for the cell's size, mostly for the ions' polarisation beyond it. The motion and its forces are only those within the cell. By the forces that set off that motion, the phonons' mean energy is 30 meV, and so the Huang–Rhys factor is 21. That makes the band 0.32 eV wide at half its height in the cold, and 0.44 eV at 300 K. The two states' parabolas cross 1.7 eV up, which is the classical barrier to capture without light. Any error in HSE06's gap passes into these energies. This capture is at the level (−1/−2), 2.66 eV above the valence-band top and 0.85 eV below the conduction-band bottom. That isn't among the levels above, since the state at a charge of −1 misses being stable by 0.20 eV where it comes nearest. In that state, with one unpaired electron and 50% of the atoms' spin on four Ag, it has 3 O at 1.91 Å, where Ag had 4 O at 2.41 to 2.76 Å and 1 S at 2.46 Å (of which 1 S is now 3.28 Å away and 1 O is now 3.04 Å away), and lies 0.8 Å off the site.", "At a charge of −2 at least one starting structure didn't settle, or rearranged the whole cell, and is left out.", "These further numbers aren't settled. Another state at a charge of −2 isn't counted, since the whole cell rearranged. If it is counted, then by r²SCAN's own states, at 0, −1 and −2, without the trapped one, (0/−2) lies 0.84 eV below the conduction-band bottom."], "on_the_method": {"known_error": "This sort of defect wasn't checked systematically, but donors' levels deeper than 0.1 eV were 0.4 eV from measured ones on average, and anion vacancies' 0.6 eV; formation energies were 0.5 eV off for Schottky and Frenkel pairs, nearly all in halides, and a like calculation of neutral oxygen vacancies was 0.8 eV off."}}, "run_times": {"this_property": ["Our DFT code, r²SCAN single point (24 atoms, 36 k-points): 14 s on 4 vCPUs (AMD EPYC).", "Our DFT code, HSE06 single point with band energies (24 atoms, 45 k-points, bands at 3 k-points): 5.0 min on 16 vCPUs (AMD EPYC).", "Our DFT code, r²SCAN single point with band energies (24 atoms, 64 k-points, bands at 4 k-points): 10 s on 16 vCPUs (AMD EPYC).", "Our DFT code, r²SCAN DFPT Γ-point phonons, permittivity and Born charges with their ground state (24 atoms, 54 k-points, further k-points of its own for the field's response): 6 s on one H100 GPU.", "pydefect, finite-size charge corrections, 22 runs: 2 to 5 s each on 4 vCPUs, summing to 60 s.", "Its runs, timed or not, include those on the perfect crystal, and any on an element, but not those behind its hull of competing phases."]}}